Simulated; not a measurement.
{"formula": "Na2CrO4", "space_group": "Cmcm", "property": "Bader charges", "method": {"name": "r²SCAN, with Bader's analysis of the density", "program": "our DFT code", "known_error": "In our tests on over 100 crystals, our DFT code's and VASP's mean charges of an element differed by 0.01 e in the median, and by about 0.3 e at most, in perchlorates, where our DFT code's match a calculation with all the electrons."}, "notes": ["Sites are numbered by element in the order of the structure's list, and are given only where an element's atoms differ by 0.05 e or more.", "A Bader charge is not an oxidation state: in a salt it's usually smaller, and in an alloy it also counts how the atoms share the space.", "Our own script averages the atoms' charges, and gives any maximum of the density on a bond between two like atoms of a non-metal or metalloid to those atoms.", "The remaining notes are on the crystal's structure and ground state.", "In a chromate or an alkali metal's vanadate, the gap in r²SCAN can be too wide, as four were by 15 to 23% in our tests."], "structure": {"cell": {"a": 5.839, "b": 9.152, "c": 7.085}, "sites": [["Na", "4a", 0, 0, 0], ["Na", "4c", 0, 0.3139, 0.25], ["Cr", "4c", 0, 0.6458, 0.25], ["O", "8f", 0, 0.2506, 0.5629], ["O", "8g", 0.2297, 0.5405, 0.25]], "relaxed_in": "r²SCAN", "starting_structure": "a measured one from the Crystallography Open Database"}, "values": {"mean_charges_e": {"Na": 0.9, "Cr": 2.18, "O": -0.99}, "charges_of_unlike_sites_e": {"O1": -0.96, "O2": -1.02}, "mean_basin_volumes_Å3": {"Na": 8.6, "Cr": 7.2, "O": 17.6}}, "ground_state": {"method": "r²SCAN", "program": "our DFT code", "energy_above_hull_meV_per_atom": 0, "magnetic_order": "none"}, "run_times": {"this_property": ["Our DFT code, r²SCAN single point with Bader charges (14 atoms, 192 k-points): 13 s on 4 vCPUs (AMD EPYC)."]}}